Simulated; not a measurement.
{"formula": "Na3Tl3HgCl8", "space_group": "R-3m", "property": "effective masses", "method": {"name": "r²SCAN+rVV10 without spin–orbit coupling or phonons, as the bare bands' conductivity masses, averaged over each edge's carriers at 300 K", "program": "The DFT code and BoltzTraP2 26.3.1", "known_error": "In our tests against HSE06 with spin–orbit coupling, r²SCAN's mean masses were 8% off for the electrons of 12 semiconductors and 13% off for the holes of nine, which were mostly too light."}, "notes": ["A carrier's mass is the harmonic mean over directions.", "The distance to the next band is the least at one k-point, among the states within 0.1 eV of the edge.", "Coordinates of k are in the reciprocal axes of the conventional cell.", "The remaining notes are on the crystal's structure and ground state.", "Without spin–orbit coupling, the gap in r²SCAN+rVV10 of a halide of Tl or Pb is typically about 10% too narrow."], "structure": {"cell": {"a": 8.053, "c": 22.14}, "sites": [["Na", "9d", 0.5, 0, 0.5], ["Tl", "9e", 0.5, 0, 0], ["Hg", "3b", 0, 0, 0.5], ["Cl", "6c", 0, 0, 0.2361], ["Cl", "18h", 0.1612, 0.8388, 0.5677]], "relaxed_in": "r²SCAN+rVV10", "starting_structure": "a calculated one from the Alexandria database"}, "values": {"electron_mass_mₑ": 1.1, "electron_masses_by_direction_mₑ": {"in the ab plane": 0.91, "along c": 2.1}, "electron_density_of_states_mass_mₑ": 1.1, "effective_density_of_conduction_states_at_300_K_per_cm3": 3e+19, "conduction_bottom_at": "Γ", "distance_to_the_next_conduction_band_eV": 0.46, "hole_mass_mₑ": 1.1, "hole_masses_by_direction_mₑ": {"in the ab plane": 3.2, "along c": 0.49}, "hole_density_of_states_mass_mₑ": 1.7, "effective_density_of_valence_states_at_300_K_per_cm3": 5.6e+19, "valence_top_at": "zone-boundary point k = (0, 0, 1.5)", "distance_to_the_next_valence_band_eV": 0.24}, "ground_state": {"method": "r²SCAN+rVV10", "program": "dft", "energy_above_hull_meV_per_atom": 43, "magnetic_order": "none"}, "run_times": {"this_property": ["r²SCAN+rVV10 single point with band energies (15 atoms, 25 k-points, bands at 19 k-points): 22 s on 4 vCPUs (Intel Xeon).", "r²SCAN+rVV10 single point with band energies, 5 runs (15 atoms, 25 k-points): from 9 s (bands at 24 k-points) to 36 s (bands at 320 k-points) on 16 vCPUs (Intel Xeon), summing to 1.8 min.", "BoltzTraP2, band interpolation and Boltzmann transport (15 atoms, 5 bands, 298 irreducible k-points): 8 s on 4 vCPUs (AMD EPYC).", "Together these used 30 vCPU-minutes."]}}